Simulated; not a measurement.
{"formula": "Ba2ZnP2", "space_group": "Ibam", "property": "band gap", "method": {"name": "HSE06, without phonons or spin–orbit coupling, but for the values that name the coupling", "program": "dft", "known_error": "In our tests on 150 semiconductors to which it gave 1 to 4 eV, HSE06 missed the measured gap by 0.3 eV on average, and was up to about 1 eV too narrow in ionic ones."}, "notes": ["HSE06's band edges were sought on its k-mesh, at points where the ground state's bands lie at or near their edges, and where its own levels pointed to a narrower gap. So a place that symmetry doesn't fix is usually taken from those bands, and is only rough.", "Coordinates of k are in the reciprocal axes of the conventional cell."], "values": {"band_gap_eV": 1.21, "gap_type": "indirect", "valence_top_at": "near k = (0.48, 0, 0)", "conduction_bottom_at": "zone-boundary point k = (0, 1, 0)", "least_direct_gap_eV": 1.39, "least_direct_gap_at": "zone-boundary point k = (0, 1, 0)", "band_gap_with_spin_orbit_eV": 1.22}, "structure": {"cell": {"a": 6.747, "b": 13.142, "c": 6.366}, "sites": [["Ba", "8j", 0.1922, 0.36, 0], ["Zn", "4a", 0, 0, 0.25], ["P", "8j", 0.1978, 0.1052, 0]], "relaxed_in": "r²SCAN+rVV10", "starting_structure": "a calculated one, made by putting other elements into a structure from the Materials Project or the Crystallography Open Database and relaxing it with the learned potential PET-OMat"}, "ground_state": {"method": "r²SCAN+rVV10", "program": "dft", "energy_above_hull_meV_per_atom": 0, "band_gap_eV": 0.84, "magnetic_order": "none"}, "notes_on_the_results": {"notes": ["The gap with spin–orbit coupling is HSE06's, plus the 0.01 eV that the coupling adds to the gap in r²SCAN on this structure."]}, "run_times": {"this_property": ["HSE06 single point with band energies (10 atoms, 48 k-points, bands at 4 k-points): 24 s on 16 vCPUs (AMD EPYC).", "r²SCAN single point, 2 runs (10 atoms): 6 s (32 k-points) and 11 s (128 k-points) on 4 vCPUs (AMD EPYC).", "r²SCAN single point with band energies (10 atoms, 75 k-points, bands at 95 k-points): 10 s on 16 vCPUs (AMD EPYC).", "r²SCAN single point with band energies (10 atoms, 75 k-points, bands at 11 k-points): 8 s on 4 vCPUs (AMD EPYC).", "r²SCAN+SOC single point with band energies (10 atoms, 48 k-points, with a search for the band edges over many further k-points): 10 s on 16 vCPUs (AMD EPYC).", "Together these used 13 vCPU-minutes.", "Of these, the runs added for a study of the band edges with spin–orbit coupling (methods run: r²SCAN, r²SCAN+SOC) used 7.0 vCPU-minutes.", "A calculation may also rest on runs that weren't added for it."]}}